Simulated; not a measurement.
{"material": "amorphous SiO₂/largely crystalline HfO₂ with an oxide layer of 75% Na and 25% Sn", "family": "dipole layers between amorphous silica and largely crystalline hafnia", "design": {"dopant": "Sn", "codopant": "Na", "share": 75}, "added_cations_1e14_per_cm2": {"Na": 5.44, "Sn": 1.81}, "method": "Learned potentials made this structure. NEP89 quenched the two films, and PET-MAD relaxed them, and then, with every mass set to 25 u, melted the middle of the stack at 5000 K, held it at 3200 K for 4.5 ps, cooled it to 1400 K in 9 ps and then to 100 K, and relaxed it. r²SCAN at 500 eV (PAW, Γ point, dipole correction) then relaxed it for up to 12 steps, towards 0.12 eV/Å. Atoms tagged 0 stayed where the potentials put them, and those tagged 2 moved as one body. The undoped stacks' and crystalline oxides' values were calculated beforehand in the DFT code, with the same PAW files. A threshold shift is the vacuum step of a blank, which is the same stack with a layer of HfO₂, less this stack's.", "check_against_measurements": "This method missed its check: for six elements, differences between mean shifts were 0.32 V off, where 0.25 was allowed and predicting no change gives 0.44. That supports a large change's direction, and not its size. The other quantities are unchecked. No measured shift was compared for Na. No measured shift was compared for Sn.", "limits": "There is no silicon channel, gate metal or fixed charge, and the layer was put at the interface by hand. The potentials have no explicit long-range electrostatics. PET-MAD's energies favour large dipoles more than r²SCAN's do, so it probably exaggerates differences between layers. The slab's free faces can set its gap. The melt's height is fixed by an assumed volume for each oxide, which the added thickness mostly repeats.", "note": "This is one small glass. Its step scatters from glass to glass by 0.6 to 1.2 V, depending on the layer, so only the mean of many is a prediction. A state's shares are as the DFT code divides it among the atoms, and another division would give other shares.", "zero_of_the_shifts": "The blank only adds HfO₂ to HfO₂, which should shift nothing, yet its vacuum step lies 0.26 ± 0.05 V from that of the stack with no layer, for an unknown cause. So the zero of these shifts is unsure by about that much, and those from the blank were mostly more negative than the measured ones.", "threshold_shift_of_all_cells_V": {"mean": -1.238, "standard_error": 0.077, "cells": 121, "mean_from_the_stack_with_no_layer": -0.966}, "r2SCAN": {"vacuum_step_hafnia_less_silica_eV": -0.41, "slab_gap_eV": 3.23, "highest_filled_state_shares": {"O": 0.93, "Si": 0.05, "Hf": 0.0, "Sn": 0.0, "Na": 0.01}, "lowest_empty_state_shares": {"O": 0.58, "Si": 0.06, "Hf": 0.05, "Sn": 0.28, "Na": 0.03}, "threshold_shift_V": -0.506, "largest_force_left_eV_per_angstrom": 0.091, "dopants": {"Na": {"effective_coordination_number": 4.1, "oxygen_bond_angstrom": 2.398, "share_of_its_oxygens_on_Si": 0.7, "share_of_its_oxygens_on_Hf": 0.52}, "Sn": {"effective_coordination_number": 4.84, "oxygen_bond_angstrom": 1.996, "share_of_its_oxygens_on_Si": 0.3, "share_of_its_oxygens_on_Hf": 0.7}}, "Si_O_Si_bridges": 41, "oxygens_on_one_Si": 14, "O_O_bonds": 0}, "structure_from_the_learned_potentials": {"cell_angstrom": [10.5, 10.5, 29.0], "elements": "O O O O O O O O O O Si O O Si O Si O Si Si Si O O Si O Si Si O O O O O O O O O Si Si Si Si O O O O Si Si Si Si O O O O O O Si O Si Si Si O Si Si O O O Si O O O O O O O O O Hf O O Hf O O O O Hf Hf O Hf Hf O O O O O O O Hf Hf Hf O O O Hf O O O O Hf O O O O O Hf Hf O O O O Hf O O O Hf Hf O O Hf Hf O O O Hf O Hf O O Hf Hf O Hf O Hf O O O O O Sn Na Na Na Na Na O Sn O Na O O O", "tags": "111111010110011001101100110001111110100000001100101011010100010101000000212212122222111121121111122112211112221212222211212122112222211111212211111111111111111", "positions_angstrom": [[1.162, 6.443, 10.351], [2.478, 7.326, 12.513], [9.529, 9.872, 11.287], [1.318, 0.427, 10.321], [9.864, 4.894, 11.459], [1.665, 9.063, 15.236], [4.453, 9.65, 7.164], [1.39, 10.358, 17.661], [8.537, 1.467, 6.715], [9.176, 7.338, 10.938], [2.338, 6.112, 11.432], [7.376, 3.233, 5.402], [0.946, 4.693, 7.404], [3.054, 1.668, 13.035], [5.704, 0.378, 11.098], [6.876, 3.673, 9.325], [5.668, 2.308, 6.927], [5.913, 0.684, 12.74], [1.597, 2.016, 10.64], [7.638, 4.477, 6.443], [7.202, 4.4, 10.676], [7.056, 2.044, 9.652], [7.037, 1.801, 6.187], [3.736, 7.984, 9.222], [0.755, 9.34, 16.537], [10.362, 10.257, 9.944], [4.227, 7.091, 6.816], [0.634, 2.072, 6.995], [2.06, 8.692, 7.297], [7.7, 8.459, 12.738], [2.622, 2.885, 14.087], [3.838, 5.932, 10.763], [7.301, 1.284, 13.153], [0.372, 2.541, 11.585], [5.15, 4.764, 14.665], [10.15, 5.696, 7.427], [5.12, 6.358, 14.98], [1.544, 3.213, 7.733], [5.978, 0.838, 9.574], [6.539, 0.26, 5.81], [0.088, 8.867, 9.129], [5.784, 6.479, 8.792], [7.687, 3.846, 7.941], [4.573, 2.698, 8.053], [6.085, 8.255, 12.638], [4.816, 7.014, 9.984], [0.469, 8.68, 7.547], [9.09, 5.178, 6.302], [5.603, 7.883, 11.107], [5.279, 3.87, 8.967], [5.498, 9.651, 13.229], [10.352, 9.984, 6.772], [2.963, 2.259, 11.46], [9.208, 8.45, 12.104], [9.738, 0.863, 8.902], [0.397, 4.004, 12.326], [5.798, 6.813, 7.185], [10.038, 6.105, 10.403], [4.536, 1.378, 9.009], [9.944, 0.983, 7.301], [3.575, 8.362, 7.634], [5.517, 7.038, 13.525], [6.461, 5.6, 6.356], [2.423, 0.259, 13.074], [6.073, 9.755, 7.026], [4.729, 1.739, 13.348], [9.519, 5.755, 8.921], [6.605, 8.215, 6.874], [3.15, 3.108, 7.392], [6.627, 10.364, 8.442], [1.504, 2.949, 9.321], [10.481, 7.232, 7.03], [4.715, 1.399, 21.781], [3.0, 4.196, 16.44], [1.213, 8.12, 23.17], [1.21, 9.374, 21.587], [4.834, 10.363, 17.871], [6.461, 5.535, 22.07], [9.709, 2.916, 19.082], [1.215, 6.648, 21.783], [6.461, 4.161, 23.54], [8.209, 9.376, 21.588], [9.962, 5.537, 22.07], [4.714, 2.868, 23.172], [3.634, 6.835, 15.534], [1.064, 4.005, 19.46], [1.219, 3.766, 15.405], [9.935, 5.309, 19.966], [8.212, 6.651, 21.78], [8.274, 5.386, 17.911], [0.005, 2.583, 16.405], [1.216, 4.123, 21.59], [6.382, 8.068, 19.32], [6.457, 0.058, 19.937], [2.946, 6.188, 17.368], [10.162, 1.2, 17.948], [3.038, 1.027, 18.086], [2.964, 1.721, 23.598], [2.962, 4.162, 23.549], [3.31, 1.5, 16.215], [9.868, 6.75, 18.303], [9.958, 1.722, 23.598], [2.964, 6.972, 23.598], [6.535, 5.396, 19.919], [1.079, 5.819, 15.217], [4.39, 2.97, 15.489], [9.714, 7.971, 19.764], [6.462, 9.412, 23.546], [8.213, 1.404, 21.772], [4.712, 6.651, 21.779], [1.08, 5.394, 17.981], [9.96, 0.286, 22.071], [4.842, 4.168, 19.474], [6.461, 6.97, 23.597], [9.962, 6.972, 23.596], [4.718, 9.375, 21.585], [4.71, 4.123, 21.589], [2.962, 0.286, 22.07], [0.715, 7.878, 17.282], [9.841, 0.154, 19.778], [1.211, 1.399, 21.787], [4.652, 9.142, 19.469], [4.714, 8.12, 23.17], [9.875, 10.14, 16.348], [2.963, 9.413, 23.539], [8.212, 2.87, 23.166], [6.255, 1.344, 18.132], [6.664, 2.947, 19.295], [8.212, 4.128, 21.584], [6.467, 1.719, 23.595], [8.212, 8.12, 23.171], [9.961, 4.164, 23.542], [6.465, 0.283, 22.07], [2.948, 4.907, 19.834], [6.077, 2.29, 16.348], [8.255, 9.386, 19.39], [6.656, 6.629, 17.976], [6.232, 6.929, 16.029], [1.212, 2.872, 23.174], [4.845, 5.479, 17.907], [2.963, 5.534, 22.075], [9.957, 9.413, 23.543], [8.096, 0.582, 17.916], [3.452, 7.742, 18.6], [1.854, 4.769, 12.203], [8.287, 7.978, 17.671], [8.225, 4.124, 19.525], [2.983, 9.447, 11.461], [1.324, 8.93, 19.504], [8.389, 2.497, 11.546], [8.037, 8.924, 15.598], [8.348, 2.157, 15.051], [4.363, 2.434, 18.696], [1.43, 7.446, 14.206], [3.126, 10.468, 19.925], [5.504, 4.509, 12.215], [1.532, 2.228, 18.732], [10.228, 8.083, 13.287], [10.412, 3.749, 13.813]]}, "structure_after_r2SCAN": {"cell_angstrom": [10.5, 10.5, 29.0], "elements": "O O O O O O O O O O Si O O Si O Si O Si Si Si O O Si O Si Si O O O O O O O O O Si Si Si Si O O O O Si Si Si Si O O O O O O Si O Si Si Si O Si Si O O O Si O O O O O O O O O Hf O O Hf O O O O Hf Hf O Hf Hf O O O O O O O Hf Hf Hf O O O Hf O O O O Hf O O O O O Hf Hf O O O O Hf O O O Hf Hf O O Hf Hf O O O Hf O Hf O O Hf Hf O Hf O Hf O O O O O Sn Na Na Na Na Na O Sn O Na O O O", "tags": "111111010110011001101100110001111110100000001100101011010100010101000000212212122222111121121111122112211112221212222211212122112222211111212211111111111111111", "positions_angstrom": [[1.231, 6.329, 10.243], [2.506, 7.307, 12.364], [9.616, 9.86, 11.3], [1.376, 0.409, 10.23], [9.929, 4.812, 11.416], [1.976, 9.034, 15.04], [4.453, 9.65, 7.164], [1.624, 10.22, 17.473], [8.537, 1.467, 6.715], [9.326, 7.298, 10.972], [2.394, 6.044, 11.349], [7.376, 3.233, 5.402], [0.946, 4.693, 7.404], [3.124, 1.606, 12.937], [5.71, 0.316, 11.068], [6.876, 3.673, 9.325], [5.668, 2.308, 6.927], [5.989, 0.631, 12.691], [1.661, 1.981, 10.608], [7.638, 4.477, 6.443], [7.263, 4.43, 10.637], [7.046, 2.05, 9.661], [7.037, 1.801, 6.187], [3.736, 7.984, 9.222], [1.014, 9.249, 16.314], [10.398, 10.261, 9.934], [4.227, 7.091, 6.816], [0.634, 2.072, 6.995], [2.06, 8.692, 7.297], [7.783, 8.415, 12.691], [2.68, 2.808, 13.976], [3.909, 5.893, 10.72], [7.387, 1.246, 13.034], [0.453, 2.47, 11.583], [5.322, 4.66, 14.485], [10.15, 5.696, 7.427], [5.282, 6.247, 14.829], [1.544, 3.213, 7.733], [5.978, 0.838, 9.574], [6.539, 0.26, 5.81], [0.088, 8.867, 9.129], [5.784, 6.479, 8.792], [7.687, 3.846, 7.941], [4.573, 2.698, 8.053], [6.167, 8.227, 12.577], [4.834, 7.024, 9.973], [0.469, 8.68, 7.547], [9.09, 5.178, 6.302], [5.655, 7.923, 11.04], [5.279, 3.87, 8.967], [5.603, 9.606, 13.213], [10.352, 9.984, 6.772], [3.055, 2.226, 11.372], [9.31, 8.433, 12.108], [9.738, 0.863, 8.902], [0.47, 3.944, 12.304], [5.798, 6.813, 7.185], [10.108, 6.042, 10.386], [4.536, 1.378, 9.009], [9.944, 0.983, 7.301], [3.575, 8.362, 7.634], [5.598, 6.945, 13.359], [6.461, 5.6, 6.356], [2.499, 0.199, 12.915], [6.073, 9.755, 7.026], [4.8, 1.673, 13.278], [9.519, 5.755, 8.921], [6.605, 8.215, 6.874], [3.15, 3.108, 7.392], [6.627, 10.364, 8.442], [1.504, 2.949, 9.321], [10.481, 7.232, 7.03], [4.962, 1.25, 21.508], [3.205, 4.058, 16.279], [1.46, 7.971, 22.898], [1.458, 9.225, 21.315], [5.073, 10.213, 17.613], [6.709, 5.387, 21.798], [9.951, 2.75, 18.908], [1.462, 6.5, 21.51], [6.708, 4.012, 23.268], [8.456, 9.227, 21.315], [10.21, 5.388, 21.798], [4.962, 2.72, 22.9], [3.821, 6.706, 15.418], [1.293, 3.851, 19.202], [1.363, 3.724, 15.325], [10.176, 5.176, 19.688], [8.459, 6.503, 21.508], [8.518, 5.222, 17.63], [0.159, 2.473, 16.254], [1.463, 3.974, 21.318], [6.633, 7.922, 19.052], [6.698, -0.084, 19.669], [3.187, 6.0, 17.238], [10.391, 1.051, 17.736], [3.281, 0.885, 17.852], [3.212, 1.572, 23.326], [3.209, 4.013, 23.276], [3.538, 1.343, 15.98], [10.104, 6.613, 18.009], [10.205, 1.573, 23.325], [3.212, 6.824, 23.326], [6.791, 5.25, 19.648], [1.225, 5.739, 14.995], [4.59, 2.842, 15.302], [9.97, 7.826, 19.471], [6.709, 9.264, 23.273], [8.46, 1.255, 21.5], [4.96, 6.502, 21.506], [1.26, 5.184, 17.655], [10.207, 0.137, 21.799], [5.103, 4.017, 19.209], [6.708, 6.821, 23.325], [10.21, 6.823, 23.324], [4.966, 9.226, 21.313], [4.957, 3.975, 21.317], [3.209, 0.138, 21.798], [0.951, 7.747, 16.978], [10.073, -0.004, 19.538], [1.459, 1.25, 21.515], [4.903, 9.001, 19.217], [4.961, 7.971, 22.898], [10.131, 10.029, 16.113], [3.21, 9.264, 23.267], [8.46, 2.721, 22.894], [6.493, 1.192, 17.873], [6.92, 2.813, 19.009], [8.46, 3.979, 21.312], [6.714, 1.57, 23.323], [8.459, 7.972, 22.899], [10.208, 4.015, 23.269], [6.712, 0.135, 21.797], [3.186, 4.792, 19.482], [6.297, 2.17, 16.114], [8.491, 9.233, 19.123], [6.908, 6.48, 17.716], [6.456, 6.821, 15.795], [1.46, 2.723, 22.902], [5.124, 5.314, 17.643], [3.211, 5.385, 21.803], [10.205, 9.264, 23.27], [8.333, 0.424, 17.666], [3.688, 7.586, 18.418], [1.919, 4.717, 12.145], [8.532, 7.823, 17.389], [8.477, 3.985, 19.258], [3.077, 9.422, 11.295], [1.585, 8.762, 19.254], [8.447, 2.542, 11.505], [8.399, 8.719, 15.285], [8.613, 2.064, 14.866], [4.616, 2.282, 18.451], [1.562, 7.408, 14.102], [3.378, 10.322, 19.668], [5.679, 4.684, 12.175], [1.777, 2.09, 18.49], [10.28, 8.087, 13.344], [10.467, 3.687, 13.78]]}, "run_times": ["melt and quench of 2 cells with the learned potential PET-MAD, 64 runs (159 atoms): 3,221 to 5,228 s each on 4 vCPUs (AMD EPYC, Intel Xeon).", "r²SCAN relaxation, 124 runs (159 atoms): 97 to 925 s each on 16 vCPUs (AMD EPYC, Intel Xeon).", "HSE06 single point, 4 runs (159 atoms): 355 to 766 s each on 16 vCPUs (AMD EPYC, Intel Xeon)."]}